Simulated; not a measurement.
{"material": "amorphous SiO₂/largely crystalline HfO₂ with an oxide layer of 75% Pb and 25% Ce", "family": "dipole layers between amorphous silica and largely crystalline hafnia", "design": {"dopant": "Pb", "codopant": "Ce", "share": 25}, "added_cations_1e14_per_cm2": {"Ce": 1.81, "Pb": 5.44}, "method": "Learned potentials made this structure. NEP89 quenched the two films, and PET-MAD relaxed them, and then, with every mass set to 25 u, melted the middle of the stack at 5000 K, held it at 3200 K for 4.5 ps, cooled it to 1400 K in 9 ps and then to 100 K, and relaxed it. r²SCAN at 500 eV (PAW, Γ point, dipole correction) then relaxed it for up to 12 steps, towards 0.12 eV/Å. Atoms tagged 0 stayed where the potentials put them, and those tagged 2 moved as one body. The undoped stacks' and crystalline oxides' values were calculated beforehand in the DFT code, with the same PAW files. A threshold shift is the vacuum step of a blank, which is the same stack with a layer of HfO₂, less this stack's.", "check_against_measurements": "This method missed its check: for six elements, differences between mean shifts were 0.32 V off, where 0.25 was allowed and predicting no change gives 0.44. That supports a large change's direction, and not its size. The other quantities are unchecked. No measured shift was compared for Ce. No measured shift was compared for Pb.", "limits": "There is no silicon channel, gate metal or fixed charge, and the layer was put at the interface by hand. The potentials have no explicit long-range electrostatics. PET-MAD's energies favour large dipoles more than r²SCAN's do, so it probably exaggerates differences between layers. The slab's free faces can set its gap. The melt's height is fixed by an assumed volume for each oxide, which the added thickness mostly repeats.", "note": "This is one small glass. Its step scatters from glass to glass by 0.6 to 1.2 V, depending on the layer, so only the mean of many is a prediction. A state's shares are as the DFT code divides it among the atoms, and another division would give other shares.", "zero_of_the_shifts": "The blank only adds HfO₂ to HfO₂, which should shift nothing, yet its vacuum step lies 0.26 ± 0.05 V from that of the stack with no layer, for an unknown cause. So the zero of these shifts is unsure by about that much, and those from the blank were mostly more negative than the measured ones.", "threshold_shift_of_all_cells_V": {"mean": -0.707, "standard_error": 0.065, "cells": 122, "mean_from_the_stack_with_no_layer": -0.448}, "r2SCAN": {"vacuum_step_hafnia_less_silica_eV": -0.198, "slab_gap_eV": 1.764, "highest_filled_state_shares": {"O": 0.71, "Si": 0.0, "Hf": 0.02, "Pb": 0.22, "Ce": 0.04}, "lowest_empty_state_shares": {"O": 0.03, "Si": 0.0, "Hf": 0.0, "Pb": 0.01, "Ce": 0.96}, "threshold_shift_V": -0.829, "largest_force_left_eV_per_angstrom": 0.116, "dopants": {"Ce": {"effective_coordination_number": 4.0, "oxygen_bond_angstrom": 2.151, "share_of_its_oxygens_on_Si": 0.25, "share_of_its_oxygens_on_Hf": 0.38}, "Pb": {"effective_coordination_number": 3.29, "oxygen_bond_angstrom": 2.274, "share_of_its_oxygens_on_Si": 0.12, "share_of_its_oxygens_on_Hf": 0.69}}, "Si_O_Si_bridges": 46, "oxygens_on_one_Si": 4, "O_O_bonds": 0}, "structure_from_the_learned_potentials": {"cell_angstrom": [10.5, 10.5, 30.0], "elements": "O Si O Si O O O O O O Si O Si O O O O Si O Si O O O Si O O Si O O O O Si Si Si O O Si O Si O O O O O O O Si Si Si O Si O Si Si O Si O O O O Si O Si Si O O O O O O Si O O Hf O O O O O O O Hf O O Hf O O Hf Hf Hf Hf O O O O O Hf O O O O O Hf O Hf Hf Hf O Hf O Hf Hf O O O Hf O Hf Hf O O O O Hf O O O O O O Hf O O Hf O O Hf O O Hf Hf O O O Pb O Pb O Pb Ce Pb O Pb O O O O O Pb O Ce O", "tags": "100011000101101101011011100110011111000111001110001001111000010000000100112112122211122211122211212112212121122112112112212212222112221121122211111111111111111111", "positions_angstrom": [[1.207, 3.055, 10.393], [8.499, 0.38, 6.587], [6.005, 5.307, 8.179], [9.253, 5.872, 7.122], [8.349, 4.396, 12.252], [6.976, 3.746, 10.086], [2.183, 1.842, 8.368], [8.112, 10.235, 8.03], [0.698, 2.908, 6.447], [6.178, 9.021, 9.458], [9.8, 2.844, 7.294], [9.8, 6.131, 10.809], [0.984, 1.793, 9.43], [5.594, 0.103, 7.561], [3.432, 5.999, 11.507], [9.026, 0.543, 11.26], [1.512, 9.627, 8.036], [6.466, 8.541, 10.963], [10.091, 1.973, 8.631], [9.093, 7.313, 9.969], [5.11, 7.919, 11.55], [7.318, 10.379, 5.575], [6.758, 1.002, 9.894], [4.148, 4.52, 11.508], [7.087, 2.102, 12.196], [7.854, 5.862, 6.29], [1.434, 7.113, 6.273], [0.382, 9.626, 12.43], [2.891, 8.224, 9.995], [1.994, 0.681, 6.007], [9.397, 4.352, 7.661], [1.644, 9.232, 13.389], [10.287, 10.056, 10.997], [1.451, 3.26, 11.962], [2.67, 8.212, 12.589], [6.838, 9.836, 11.905], [5.011, 2.874, 6.372], [5.503, 6.865, 6.072], [4.252, 7.87, 6.08], [7.664, 7.47, 10.778], [2.263, 0.036, 14.064], [0.929, 0.42, 10.267], [9.069, 6.907, 8.385], [4.816, 9.271, 5.364], [9.875, 8.733, 10.152], [3.034, 3.579, 12.216], [7.008, 3.673, 11.712], [2.5, 8.381, 8.428], [2.096, 2.129, 6.763], [8.59, 2.023, 6.565], [3.545, 7.612, 11.343], [5.71, 4.23, 5.791], [5.738, 3.947, 9.055], [9.65, 5.384, 12.245], [5.614, 4.366, 12.239], [7.431, 0.76, 11.352], [0.623, 4.61, 12.358], [1.685, 7.072, 7.892], [0.053, 6.23, 6.154], [9.991, 10.393, 6.281], [1.025, 9.971, 6.506], [4.395, 4.102, 9.956], [6.66, 10.376, 8.742], [6.28, 5.552, 6.578], [3.852, 8.416, 7.546], [5.303, 1.534, 5.49], [3.381, 3.003, 6.338], [5.571, 2.79, 7.917], [1.128, 8.597, 5.678], [0.862, 2.102, 12.845], [5.718, 0.02, 5.937], [2.946, 6.941, 5.587], [1.18, 2.706, 20.848], [8.241, 9.436, 19.217], [6.45, 9.268, 22.816], [10.006, 8.16, 18.808], [6.546, 5.59, 18.937], [6.447, 4.021, 22.818], [9.978, 0.169, 19.085], [8.2, 3.695, 24.629], [8.2, 8.946, 24.629], [4.698, 5.135, 23.111], [0.994, 8.295, 14.519], [1.243, 0.171, 20.97], [9.942, 1.563, 20.503], [9.948, 9.269, 22.813], [1.206, 1.252, 24.576], [8.198, 10.384, 23.103], [1.165, 4.149, 19.426], [2.942, 1.627, 20.532], [8.217, 4.132, 19.199], [9.952, 1.294, 22.622], [4.7, 1.252, 24.576], [2.946, 4.022, 22.818], [6.571, 0.342, 18.912], [1.171, 7.932, 20.71], [4.7, 10.382, 23.104], [4.737, 0.153, 20.897], [1.197, 3.692, 24.636], [8.217, 5.403, 20.928], [8.262, 7.942, 20.663], [6.449, 6.545, 22.626], [2.948, 7.798, 24.208], [6.39, 3.05, 19.007], [2.948, 2.546, 24.203], [4.666, 4.17, 19.198], [9.949, 2.548, 24.204], [1.167, 5.405, 21.013], [1.212, 9.445, 19.289], [1.194, 8.946, 24.63], [1.199, 5.133, 23.111], [9.947, 6.777, 20.476], [4.725, 7.94, 20.758], [2.951, 1.299, 22.616], [8.166, 0.158, 20.948], [2.962, 6.877, 20.539], [4.694, 3.693, 24.632], [6.479, 6.865, 20.491], [4.739, 9.42, 19.249], [9.952, 4.018, 22.817], [8.192, 1.256, 24.573], [1.25, 9.54, 17.156], [1.205, 6.505, 24.58], [1.197, 10.385, 23.103], [2.739, 5.586, 18.989], [2.953, 6.548, 22.624], [2.947, 9.273, 22.821], [9.948, 6.544, 22.626], [8.2, 6.504, 24.582], [8.855, 6.635, 16.278], [6.444, 1.626, 20.508], [6.447, 1.295, 22.617], [4.7, 8.942, 24.629], [6.45, 7.796, 24.208], [10.002, 5.432, 18.961], [8.221, 2.683, 20.688], [9.949, 7.801, 24.205], [4.678, 5.421, 20.876], [3.41, 5.719, 14.549], [6.447, 2.547, 24.201], [8.201, 5.134, 23.109], [4.699, 6.502, 24.586], [4.724, 9.885, 17.144], [4.664, 2.674, 20.755], [0.436, 1.16, 14.658], [8.32, 9.528, 17.08], [6.671, 0.49, 16.66], [7.995, 4.132, 17.12], [9.746, 4.666, 15.976], [1.658, 6.146, 14.046], [3.322, 6.585, 16.964], [2.871, 3.044, 18.964], [6.494, 5.737, 16.612], [9.774, 6.244, 13.572], [6.442, 8.307, 18.96], [1.104, 6.216, 16.238], [2.909, 0.307, 18.992], [4.586, 4.646, 17.254], [2.942, 0.574, 16.747], [3.006, 8.289, 18.991], [10.126, 8.179, 16.511], [10.034, 2.956, 18.898]]}, "structure_after_r2SCAN": {"cell_angstrom": [10.5, 10.5, 30.0], "elements": "O Si O Si O O O O O O Si O Si O O O O Si O Si O O O Si O O Si O O O O Si Si Si O O Si O Si O O O O O O O Si Si Si O Si O Si Si O Si O O O O Si O Si Si O O O O O O Si O O Hf O O O O O O O Hf O O Hf O O Hf Hf Hf Hf O O O O O Hf O O O O O Hf O Hf Hf Hf O Hf O Hf Hf O O O Hf O Hf Hf O O O O Hf O O O O O O Hf O O Hf O O Hf O O Hf Hf O O O Pb O Pb O Pb Ce Pb O Pb O O O O O Pb O Ce O", "tags": "100011000101101101011011100110011111000111001110001001111000010000000100112112122211122211122211212112212121122112112112212212222112221121122211111111111111111111", "positions_angstrom": [[1.188, 2.952, 10.483], [8.499, 0.38, 6.587], [6.005, 5.307, 8.179], [9.253, 5.872, 7.122], [8.371, 4.422, 12.245], [6.992, 3.761, 10.068], [2.183, 1.842, 8.368], [8.112, 10.235, 8.03], [0.698, 2.908, 6.447], [6.161, 9.03, 9.455], [9.8, 2.844, 7.294], [9.792, 6.135, 10.809], [0.98, 1.751, 9.449], [5.594, 0.103, 7.561], [3.503, 5.979, 11.426], [9.054, 0.562, 11.274], [1.512, 9.627, 8.036], [6.437, 8.549, 10.968], [10.091, 1.973, 8.631], [9.056, 7.301, 9.983], [5.055, 8.003, 11.581], [7.318, 10.379, 5.575], [6.78, 1.006, 9.882], [4.17, 4.5, 11.493], [7.113, 2.118, 12.172], [7.854, 5.862, 6.29], [1.434, 7.113, 6.273], [0.353, 9.541, 12.449], [2.874, 8.22, 9.996], [1.994, 0.681, 6.007], [9.397, 4.352, 7.661], [1.597, 9.114, 13.42], [10.277, 10.022, 11.028], [1.473, 3.257, 12.03], [2.561, 8.048, 12.596], [6.87, 9.84, 11.883], [5.011, 2.874, 6.372], [5.503, 6.865, 6.072], [4.252, 7.87, 6.08], [7.603, 7.438, 10.758], [2.373, -0.104, 13.966], [0.924, 0.362, 10.262], [9.069, 6.907, 8.385], [4.816, 9.271, 5.364], [9.806, 8.736, 10.154], [3.065, 3.572, 12.216], [7.043, 3.691, 11.698], [2.5, 8.381, 8.428], [2.096, 2.129, 6.763], [8.59, 2.023, 6.565], [3.512, 7.589, 11.357], [5.71, 4.23, 5.791], [5.738, 3.947, 9.055], [9.681, 5.408, 12.267], [5.635, 4.365, 12.212], [7.458, 0.77, 11.343], [0.65, 4.626, 12.346], [1.685, 7.072, 7.892], [0.053, 6.23, 6.154], [9.991, 10.393, 6.281], [1.025, 9.971, 6.506], [4.395, 4.046, 9.944], [6.66, 10.376, 8.742], [6.28, 5.552, 6.578], [3.852, 8.416, 7.546], [5.303, 1.534, 5.49], [3.381, 3.003, 6.338], [5.571, 2.79, 7.917], [1.128, 8.597, 5.678], [0.95, 2.176, 13.053], [5.718, 0.02, 5.937], [2.946, 6.941, 5.587], [1.332, 2.094, 21.272], [8.36, 8.83, 19.63], [6.581, 8.675, 23.21], [10.12, 7.577, 19.168], [6.659, 4.963, 19.337], [6.578, 3.428, 23.212], [10.097, -0.423, 19.493], [8.331, 3.102, 25.022], [8.331, 8.354, 25.023], [4.829, 4.543, 23.505], [0.975, 8.28, 14.645], [1.378, -0.436, 21.352], [10.066, 0.96, 20.919], [10.08, 8.677, 23.207], [1.337, 0.66, 24.97], [8.329, 9.791, 23.497], [1.33, 3.513, 19.859], [3.084, 1.01, 20.932], [8.284, 3.492, 19.627], [10.083, 0.702, 23.016], [4.831, 0.66, 24.969], [3.077, 3.43, 23.212], [6.656, -0.285, 19.324], [1.29, 7.327, 21.088], [4.831, 9.79, 23.498], [4.849, -0.445, 21.297], [1.328, 3.1, 25.03], [8.386, 4.798, 21.288], [8.398, 7.331, 21.058], [6.58, 5.953, 23.02], [3.079, 7.206, 24.602], [6.513, 2.412, 19.372], [3.079, 1.953, 24.597], [4.789, 3.572, 19.551], [10.08, 1.956, 24.598], [1.292, 4.808, 21.393], [1.324, 8.838, 19.679], [1.325, 8.353, 25.024], [1.33, 4.541, 23.505], [10.082, 6.189, 20.837], [4.841, 7.338, 21.15], [3.082, 0.706, 23.01], [8.288, -0.45, 21.339], [3.087, 6.256, 20.914], [4.826, 3.1, 25.026], [6.598, 6.257, 20.885], [4.861, 8.799, 19.654], [10.083, 3.425, 23.211], [8.323, 0.663, 24.967], [1.378, 9.014, 17.556], [1.336, 5.913, 24.974], [1.329, 9.793, 23.497], [2.868, 4.971, 19.343], [3.084, 5.956, 23.018], [3.078, 8.681, 23.215], [10.079, 5.952, 23.02], [8.332, 5.912, 24.976], [9.041, 6.115, 16.692], [6.548, 1.011, 20.913], [6.578, 0.703, 23.011], [4.831, 8.35, 25.023], [6.581, 7.204, 24.602], [10.202, 4.852, 19.251], [8.316, 2.064, 21.108], [10.08, 7.208, 24.599], [4.798, 4.822, 21.248], [3.365, 5.628, 14.655], [6.578, 1.955, 24.595], [8.332, 4.542, 23.502], [4.83, 5.91, 24.98], [4.833, 9.224, 17.54], [4.789, 2.088, 21.131], [0.82, 1.118, 14.846], [8.389, 9.007, 17.493], [6.723, -0.079, 17.084], [8.188, 3.546, 17.546], [10.171, 4.266, 16.952], [1.595, 6.083, 14.238], [3.47, 6.074, 17.264], [2.999, 2.412, 19.339], [6.693, 5.08, 16.963], [9.815, 6.296, 13.569], [6.57, 7.683, 19.366], [1.262, 6.142, 16.432], [3.05, -0.306, 19.374], [4.732, 4.05, 17.606], [3.056, -0.056, 17.147], [3.128, 7.661, 19.359], [10.18, 7.812, 16.798], [10.146, 2.382, 19.375]]}, "run_times": ["melt and quench of 2 cells with the learned potential PET-MAD, 64 runs (162 atoms): 2,190 to 7,304 s each on 4 vCPUs (AMD EPYC, Intel Xeon).", "r²SCAN relaxation, 128 runs (162 atoms): 320 to 14,587 s each on 16 vCPUs (AMD EPYC, Intel Xeon).", "HSE06 single point, 3 runs (162 atoms): 591 to 923 s each on 16 vCPUs (AMD EPYC)."]}